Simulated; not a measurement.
{"material": "ZrO2 with Y on 12.5% of the cation sites, Ge on 6.25% of the cation sites and compensating vacancies on 3.12% of the O sites, stress-free", "series": ["Fluorite oxides with 4 Y on cation sites, 2 Ge on cation sites and 2 anion vacancies, in a cell of 32 formula units, stress-free: the host changes", "ZrO2 with 4 X on cation sites, 2 Ge on cation sites and 2 anion vacancies, in a cell of 32 formula units, stress-free: the element X changes", "ZrO2 with 4 Y on cation sites, 2 X on cation sites and 2 anion vacancies, in a cell of 32 formula units, stress-free: the element X changes", "ZrO2 with 2n Y on cation sites, n Ge on cation sites and n anion vacancies, in a cell of 32 formula units, stress-free: the number n changes"], "method": "Plane-wave PAW DFT in our DFT code, with static nuclei, in a neutral periodic cell of 32 formula units, Zr26Y4Ge2O62. Structures were searched with the learned potential PET-MAD, which also proposed the steps, and relaxed on r²SCAN+rVV10's forces at the k-point (¼, ¼, ¼). Values in r²SCAN, PBEsol and LDA are each relaxed again in that functional, on its own lattice, and HSE06's are single points on the r²SCAN+rVV10 structures. Energies, gaps and charges are taken on four k-points that include Γ, after a search for lower electronic states, which also tries spin in the main method, and in the others if the gap is narrow. A gap is between the last filled and the first empty level there, a defect's included. The smooth cutoff is centred at 570 eV, or 510 eV in HSE06. The cell's edges are free and its angles held, but for the monoclinic phase's own. The polar phase's long axis is a, its polar and spacer layers alternate along b, and its polar axis is c. Space groups are those of the pure oxides. Each phase was tested for a plateau by relaxing its atoms further, towards 0.001 eV/Å, and then its cell if they moved, and any fall of over 0.5 meV per formula unit was kept. The cations are in one fixed quasi-random arrangement. Coordinations are Hoppe's effective ones, with their weighted bond lengths. PET-MAD tried each compensating vacancy or guest anion on each site in turn, separately in each stress-free phase. With several such vacancies that reaches only a few of their arrangements, so a phase's lowest one may lie several to tens of meV per formula unit under the one that is given. The search for the tetragonal phase leans against forms in which Hf and Zr lose their eighth bond, and of two searches for a sevenfold phase, one that keeps it whole is preferred to one that half collapses. Two cells' levels are lined up by the mean electrostatic potential at their O atoms. There is no vibrational, surface or interface energy.", "known_errors": ["The checks against measurements give mean differences, for r²SCAN+rVV10 unless another method is named. Our marks were set beforehand. A value's is in brackets, and changes between compositions or stresses have to be within 50% of their size, with 80% going the right way.", "The polar phase's lattice constants, against measured ones of HfO2 with Ce, Y or Zr and of ZrO2: 0.6% off on 16 values (mark 1%). This met our marks.", "The HSE06 gap, against a film of Hf0.5Zr0.5O2: 6% too high on 1 value (mark 10%). This met our marks.", "The tetragonal phase's energy over the monoclinic's at 0 K, against the heats of that change in hot HfO2 and ZrO2: 28% too high on 2 values (mark 30%); the change is 98% off. This missed our marks.", "Whether the dopants with which one lab found a high remanent polarisation (Y, La, Sr, Ba, Nd, Sm and Er) favour polar over monoclinic HfO2, at 6.25%, more than those with a low one (Al, Ga, In, Mg, Co and Ni): 42 of 42 pairs go the right way. This met our marks. The order within either group wasn't tested.", "Which way HfO2's phases move with more Y, Sr, Ba, Mg or Ce, against experiment: 5 of 6 go the right way. This met our marks. The wrong one is Mg's.", "Other dopants weren't checked, nor the effects of vacancies or strain.", "VASP's r²SCAN+rVV10 differs by 6% on 23 energies (of 36 meV per formula unit on average).", "In undoped crystals, on 33 energies (of 47 meV per formula unit on average), the differences from the RPA are 6% for r²SCAN+rVV10, 33% for r²SCAN, 13% for PBEsol, 35% for LDA and 50% for HSE06.", "A doped cell's stress-free phases are searched twice, the second time harder. So a lower form may remain.", "Another quasi-random arrangement of the dopants changed 84 energies between phases by 24% on average, and 28 meV per formula unit at most."], "doubts": ["Some of these results are doubtful; see the notes after them."], "energy_over_the_polar_phase_meV_per_formula_unit": {"monoclinic (P2₁/c)": {"r²SCAN+rVV10": 3.9, "r²SCAN": -10.5, "PBEsol": -14.6, "LDA": 0.8, "HSE06": -22.0, "methods_agree_on_the_sign": "no"}, "antipolar orthorhombic (Pbca)": {"r²SCAN+rVV10": 2.1, "r²SCAN": 5.4, "PBEsol": 2.6, "LDA": 2.5, "HSE06": 8.9, "methods_agree_on_the_sign": "yes"}, "tetragonal (P4₂/nmc)": {"r²SCAN+rVV10": -53.3, "r²SCAN": -45.5, "PBEsol": -48.7, "LDA": -66.4, "HSE06": -44.1, "methods_agree_on_the_sign": "yes"}}, "lowest_of_these": {"r²SCAN+rVV10": "tetragonal", "r²SCAN": "tetragonal", "PBEsol": "tetragonal", "LDA": "tetragonal", "HSE06": "tetragonal"}, "r²SCAN+rVV10_over_the_polar_phase_in_two_other_quasi_random_arrangements_searched_once_meV_per_formula_unit": [{"monoclinic": -15.9, "antipolar": 6.8, "tetragonal": -65.5}, "no polar phase was found"], "changes": {"from": "ZrO2, stress-free", "the monoclinic (P2₁/c) phase's energy over the polar phase's, in meV per formula unit": {"r²SCAN+rVV10": 38.1, "r²SCAN": 39.9, "PBEsol": 38.1, "LDA": 40.3, "HSE06": 40.7, "methods_agree_on_the_sign": "yes"}, "the antipolar orthorhombic (Pbca) phase's energy over the polar phase's, in meV per formula unit": {"r²SCAN+rVV10": 15.9, "r²SCAN": 15.4, "PBEsol": 13.8, "LDA": 15.7, "HSE06": 16.3, "methods_agree_on_the_sign": "yes"}, "the tetragonal (P4₂/nmc) phase's energy over the polar phase's, in meV per formula unit": {"r²SCAN+rVV10": -80.1, "r²SCAN": -75.9, "PBEsol": -74.7, "LDA": -76.5, "HSE06": -75.8, "methods_agree_on_the_sign": "yes"}, "the polar phase's gap, in eV": {"r²SCAN+rVV10": -0.2, "r²SCAN": -0.19, "PBEsol": -0.21, "LDA": -0.22, "HSE06": -0.22, "methods_agree_on_the_sign": "yes"}, "the polar phase's last filled and first empty levels, in eV": {"HSE06": [0.07, -0.15]}}, "phases": {"polar orthorhombic (Pca2₁)": {"search": "PET-MAD relaxed 371 starts, of which 71 kept this phase, and r²SCAN+rVV10 refined 17.", "r²SCAN+rVV10": {"a_b_c_A": [5.256, 5.102, 5.126], "volume_per_cation_site_A3": 34.37, "by_element": {"Y": {"coordination": 6.9, "bond_A": 2.286, "bader_charge_e": 2.26}, "Zr": {"coordination": 6.4, "bond_A": 2.136, "bader_charge_e": 2.68}, "Ge": {"coordination": 4.4, "bond_A": 1.826, "bader_charge_e": 2.47}, "O": {"coordination": 3.1, "bond_A": 2.11, "bader_charge_e": -1.35}}, "mean_anion_shifts_from_fluorite_A": {"tetragonal_along_a": 0.297, "polar_along_c": 0.226, "antipolar_along_c": 0.213}, "rms_shift_from_the_pure_phase_A": 0.24}, "r²SCAN": {"a_b_c_A": [5.276, 5.113, 5.14]}, "PBEsol": {"a_b_c_A": [5.243, 5.092, 5.114]}, "LDA": {"a_b_c_A": [5.189, 5.057, 5.074]}, "gap_eV": {"r²SCAN+rVV10": 4.2, "r²SCAN": 4.21, "PBEsol": 3.66, "LDA": 3.68, "HSE06": 5.3}, "lowest_sites_found": [{"what": "anion vacancy", "bonded_sites": ["Ge", "Zr", "Zr"], "nearest_dopant_A": 2.2, "nearest_vacancy_A": 3.0}, {"what": "anion vacancy", "bonded_sites": ["Ge", "Ge", "Zr"], "nearest_dopant_A": 2.0, "nearest_vacancy_A": 3.0}]}, "monoclinic (P2₁/c)": {"search": "PET-MAD relaxed 187 starts, of which 170 kept this phase, and r²SCAN+rVV10 refined 18.", "r²SCAN+rVV10": {"a_b_c_A": [5.367, 5.191, 5.149], "angles_deg": [90.0, 90.0, 98.2], "volume_per_cation_site_A3": 35.49, "by_element": {"Y": {"coordination": 6.4, "bond_A": 2.254, "bader_charge_e": 2.24}, "Zr": {"coordination": 6.3, "bond_A": 2.128, "bader_charge_e": 2.67}, "Ge": {"coordination": 5.7, "bond_A": 1.905, "bader_charge_e": 2.55}, "O": {"coordination": 3.2, "bond_A": 2.118, "bader_charge_e": -1.35}}}, "r²SCAN": {"a_b_c_A": [5.383, 5.204, 5.162], "angles_deg": [90.0, 90.0, 98.4]}, "PBEsol": {"a_b_c_A": [5.352, 5.183, 5.152], "angles_deg": [90.0, 90.0, 98.7]}, "LDA": {"a_b_c_A": [5.306, 5.144, 5.113], "angles_deg": [90.0, 90.0, 98.7]}, "gap_eV": {"r²SCAN+rVV10": 3.89, "r²SCAN": 3.94, "PBEsol": 3.42, "LDA": 3.38, "HSE06": 5.01}, "last_filled_and_first_empty_levels'_shifts_from_the_polar_phase_eV": {"HSE06": [-0.07, -0.37]}, "lowest_sites_found": [{"what": "anion vacancy", "bonded_sites": ["Zr", "Zr", "Zr"], "nearest_dopant_A": 3.7, "nearest_vacancy_A": 3.9}, {"what": "anion vacancy", "bonded_sites": ["Y", "Zr", "Zr"], "nearest_dopant_A": 2.0, "nearest_vacancy_A": 3.9}]}, "antipolar orthorhombic (Pbca)": {"search": "PET-MAD relaxed 235 starts, of which 189 kept this phase, and r²SCAN+rVV10 refined 8.", "r²SCAN+rVV10": {"a_b_c_A": [5.249, 5.087, 5.115], "volume_per_cation_site_A3": 34.15, "by_element": {"Y": {"coordination": 7.0, "bond_A": 2.284, "bader_charge_e": 2.26}, "Zr": {"coordination": 6.5, "bond_A": 2.14, "bader_charge_e": 2.68}, "Ge": {"coordination": 4.9, "bond_A": 1.859, "bader_charge_e": 2.48}, "O": {"coordination": 3.2, "bond_A": 2.118, "bader_charge_e": -1.35}}}, "r²SCAN": {"a_b_c_A": [5.26, 5.101, 5.129]}, "PBEsol": {"a_b_c_A": [5.238, 5.077, 5.104]}, "LDA": {"a_b_c_A": [5.197, 5.039, 5.063]}, "gap_eV": {"r²SCAN+rVV10": 4.07, "r²SCAN": 4.12, "PBEsol": 3.6, "LDA": 3.59, "HSE06": 5.2}, "last_filled_and_first_empty_levels'_shifts_from_the_polar_phase_eV": {"HSE06": [-0.1, -0.2]}, "lowest_sites_found": [{"what": "anion vacancy", "bonded_sites": ["Ge", "Zr", "Zr"], "nearest_dopant_A": 2.2, "nearest_vacancy_A": 3.0}, {"what": "anion vacancy", "bonded_sites": ["Ge", "Ge", "Zr"], "nearest_dopant_A": 2.0, "nearest_vacancy_A": 3.0}]}, "tetragonal (P4₂/nmc)": {"search": "PET-MAD relaxed 171 starts, of which 171 kept this phase, and r²SCAN+rVV10 refined 18.", "r²SCAN+rVV10": {"a_b_c_A": [5.131, 5.154, 5.105], "volume_per_cation_site_A3": 33.75, "by_element": {"Y": {"coordination": 7.2, "bond_A": 2.297, "bader_charge_e": 2.25}, "Zr": {"coordination": 6.7, "bond_A": 2.154, "bader_charge_e": 2.69}, "Ge": {"coordination": 4.0, "bond_A": 1.78, "bader_charge_e": 2.5}, "O": {"coordination": 3.2, "bond_A": 2.123, "bader_charge_e": -1.35}}, "rms_shift_from_the_pure_phase_A": 0.27, "share_of_Hf_and_Zr_with_eight_bonds_of_those_that_vacancies_allow": 0.82}, "r²SCAN": {"a_b_c_A": [5.144, 5.168, 5.118]}, "PBEsol": {"a_b_c_A": [5.118, 5.139, 5.092]}, "LDA": {"a_b_c_A": [5.076, 5.093, 5.052]}, "gap_eV": {"r²SCAN+rVV10": 4.43, "r²SCAN": 4.43, "PBEsol": 3.94, "LDA": 3.96, "HSE06": 5.58}, "last_filled_and_first_empty_levels'_shifts_from_the_polar_phase_eV": {"HSE06": [-0.12, 0.15]}, "lowest_sites_found": [{"what": "anion vacancy", "bonded_sites": ["Zr", "Zr", "Zr", "Zr"], "nearest_dopant_A": 4.2, "nearest_vacancy_A": 5.7}, {"what": "anion vacancy", "bonded_sites": ["Y", "Zr", "Zr", "Zr"], "nearest_dopant_A": 2.1, "nearest_vacancy_A": 5.7}]}, "non-polar orthorhombic (Pbcn)": {"search": "PET-MAD relaxed 387 starts, of which 0 kept this phase, and r²SCAN+rVV10 refined 2.", "not_found": "In r²SCAN+rVV10 it relaxed to a structure nearer to the tetragonal phase. It ended 0.34 Å rms from the pure tetragonal phase, with 3 atoms over 0.7 Å from its sites, and 17% of the way to the polar phase. That end lies at -13.9 meV per formula unit from the polar phase."}}, "r²SCAN+rVV10_structure_of_the_polar_phase": {"cell_A": [[10.513, 0.0, 0.0], [0.0, 10.205, 0.0], [0.0, 0.0, 10.251]], "fractional_positions": {"Y": "0.0120 0.0043 0.0019; 0.5060 0.4956 0.5005; 0.4891 0.7432 0.7508; 0.7405 0.5032 0.2487", "Zr": "0.0145 0.0053 0.5000; 0.0001 0.2421 0.2475; 0.9924 0.2407 0.7402; 0.0011 0.5078 0.9937; 0.9930 0.5127 0.5118; 0.9813 0.7451 0.2560; 0.9820 0.7493 0.7534; 0.2359 0.0018 0.2562; 0.2367 0.0033 0.7560; 0.2570 0.2447 0.9971; 0.2756 0.2206 0.5075; 0.2350 0.5112 0.7441; 0.2665 0.7396 0.9954; 0.2631 0.7390 0.5034; 0.5192 0.0106 0.0047; 0.5157 0.0004 0.4967; 0.4874 0.2430 0.7566; 0.5155 0.5055 0.9973; 0.4865 0.7377 0.2481; 0.7382 0.0118 0.2450; 0.7331 0.0111 0.7450; 0.7766 0.2421 0.9961; 0.7681 0.2435 0.4963; 0.7370 0.5052 0.7510; 0.7605 0.7413 0.9985; 0.7539 0.7446 0.5009", "Ge": "0.2312 0.5462 0.2414; 0.4956 0.2476 0.2583", "O": "0.1457 0.1406 0.1293; 0.1218 0.1472 0.3826; 0.1407 0.1327 0.6269; 0.1216 0.1522 0.8729; 0.1735 0.3873 0.2028; 0.0925 0.3920 0.6417; 0.1717 0.4055 0.9224; 0.1336 0.6430 0.1298; 0.1117 0.6097 0.3724; 0.1252 0.6425 0.6242; 0.1124 0.6389 0.8737; 0.0689 0.9073 0.1920; 0.1735 0.8971 0.4246; 0.0642 0.9103 0.6772; 0.1795 0.8965 0.9179; 0.3968 0.1533 0.1479; 0.3584 0.0775 0.3958; 0.3893 0.1103 0.6344; 0.3638 0.1023 0.8906; 0.4034 0.3279 0.3843; 0.3346 0.3513 0.6542; 0.4206 0.3440 0.9253; 0.3738 0.5904 0.1282; 0.3462 0.6038 0.3626; 0.3690 0.6066 0.6236; 0.3635 0.6015 0.8780; 0.3179 0.8425 0.1762; 0.4340 0.8281 0.4305; 0.3139 0.8499 0.6674; 0.4289 0.8424 0.9424; 0.6523 0.1337 0.1108; 0.6011 0.1468 0.3556; 0.6394 0.1480 0.6147; 0.6146 0.1421 0.8700; 0.5619 0.3824 0.1730; 0.6772 0.3922 0.4212; 0.5805 0.3984 0.6898; 0.6805 0.4031 0.9335; 0.6229 0.6404 0.1218; 0.6119 0.6482 0.3737; 0.6398 0.6336 0.6251; 0.6220 0.6337 0.8784; 0.5656 0.9101 0.1800; 0.6832 0.9180 0.4236; 0.5723 0.9182 0.6684; 0.6745 0.9070 0.9213; 0.8881 0.1208 0.1315; 0.8701 0.1156 0.3718; 0.8888 0.1108 0.6227; 0.8644 0.1164 0.8682; 0.8858 0.3691 0.1323; 0.9420 0.3573 0.3991; 0.8410 0.3608 0.6438; 0.9267 0.3572 0.8873; 0.8902 0.6222 0.1230; 0.8611 0.6169 0.3843; 0.8808 0.6154 0.6337; 0.8640 0.6035 0.8797; 0.8183 0.8484 0.1723; 0.9268 0.8452 0.4285; 0.8153 0.8470 0.6738; 0.9194 0.8359 0.9197"}}, "notes_on_the_results": {"doubts": ["The cell that is listed as the polar phase is strongly distorted, and lies 25% of the way to the tetragonal phase. The other energies count from it."]}, "run_times": ["one phase's search with PET-MAD, and its r²SCAN+rVV10 relaxations in our DFT code, 20 runs (94 atoms): 779 to 5,215 s each on 8 vCPUs (AMD EPYC, AMD EPYC 9755, Intel Xeon).", "tighter r²SCAN+rVV10 relaxations of the phases in our DFT code, 11 runs (94 atoms): 51 to 89 s each on 8 vCPUs (AMD EPYC 9755).", "r²SCAN+rVV10 single points in our DFT code, with a search for lower electronic states and Bader charges (94 atoms): 1,091 s on 8 vCPUs (AMD EPYC 9755).", "the phases, bands and saddle relaxed again in r²SCAN, in our DFT code, with steps from PET-MAD (94 atoms): 139 s on 8 vCPUs (AMD EPYC 9755).", "tighter r²SCAN relaxations of the phases in our DFT code (94 atoms): 182 s on 8 vCPUs (AMD EPYC 9755).", "r²SCAN single points in our DFT code, with a search for lower electronic states (94 atoms): 349 s on 8 vCPUs (AMD EPYC 9755).", "the phases, bands and saddle relaxed again in PBEsol, in our DFT code, with steps from PET-MAD (94 atoms): 137 s on 8 vCPUs (AMD EPYC 9755).", "tighter PBEsol relaxations of the phases in our DFT code (94 atoms): 127 s on 8 vCPUs (AMD EPYC 9755).", "PBEsol single points in our DFT code, with a search for lower electronic states (94 atoms): 76 s on 8 vCPUs (AMD EPYC 9755).", "the phases, bands and saddle relaxed again in LDA, in our DFT code, with steps from PET-MAD (94 atoms): 177 s on 8 vCPUs (AMD EPYC 9755).", "tighter LDA relaxations of the phases in our DFT code (94 atoms): 126 s on 8 vCPUs (AMD EPYC 9755).", "LDA single points in our DFT code, with a search for lower electronic states (94 atoms): 59 s on 8 vCPUs (AMD EPYC 9755).", "HSE06 single points in our DFT code, with a search for lower electronic states (94 atoms): 38 s on one H100.", "r²SCAN+rVV10 single points in our DFT code, with a search for lower electronic states (94 atoms): 255 s on 8 vCPUs (AMD EPYC 9755)."]}